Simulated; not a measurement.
{"formula": "WSe2", "space_group": "P6_3/mmc", "property": "a dopant's or impurity's charge states, levels and formation energy", "of": {"defect": "Li on W's site"}, "series": ["Guests on W's site in WSe2 (P6_3/mmc)", "Li on W's site in different crystals"], "results": {"r²SCAN+rVV10": {"method": {"name": "r²SCAN+rVV10 supercell at one k-point, searched from several starting structures in PBEsol, corrected for its size, and set against HSE06's band edges, with the energies of the states that are stable or nearly so from a larger supercell of 114 atoms at four k-points", "program": "VASP 6.6.1 for the supercells and the alignment of the band edges, and our DFT code for the host's permittivities, gap in HSE06 and competing phases, with our own scripts for the search, the relaxations and the size correction", "known_error": "As it's run here, against 16 measured levels of s and p elements on a site (12 in Si or Ge), this method was 0.09 eV off on average, or 7% of the gap (34% at worst), where guessing mid-gap is 31% off. That passed our mark. It gave no value for 2 more. The tests of the method as it's run here weren't blind: the calculation, and our rules for which values count, were refined after results on those cases had been seen, though nothing was fitted to them. Formation energies were checked only for 8 interstitial 3d metals in Si, and were 0.43 eV (16%) from measured ones on average, and mostly too low.", "formation_energies": "They are VASP's, all raised by 0.03 eV, which is our DFT code's difference from it on single points at a charge of −1, each with its own elements. That is because VASP's PAW files here are lighter."}, "values": {"host_band_gap_in_HSE06_eV": 1.5, "stable_charges": [1, 0, -1, -2], "further_charges_may_be_stable": true, "transition_levels": [{"charges": "+1/0", "above_valence_band_eV": 0.04, "below_conduction_band_eV": 1.46}, {"charges": "0/-1", "above_valence_band_eV": 0.5, "below_conduction_band_eV": 1.0}, {"charges": "-1/-2", "above_valence_band_eV": 0.88, "below_conduction_band_eV": 0.62}], "formation_energy_with_fermi_level_at_valence_band_top_eV": {"+1": 3.26, "0": 3.31, "-1": 3.81, "-2": 4.69}, "formation_energy_with_fermi_level_in_mid_gap_eV": 3.06, "growth_for_these_energies": {"favours_the_defect": "most", "chemical_potentials_from_elements_at_0_K_eV": {"Li": -2.13, "W": -1.83}, "in_equilibrium_with": ["elemental Se", "solid Li₂Se from the Materials Project"]}, "capture_of_a_carrier": {"check_of_the_relaxation_energy": {"method": "r²SCAN+rVV10 in VASP, on its own structures, corrected for each cell's size", "in_the_first_supercell_at_one_k_point_eV": 0.07, "in_114_atoms_with_four_k_points_eV": 0.06}, "charge_before": -2, "captures": "hole", "zero_phonon_line_eV": 0.88, "relaxation_energy_eV": 0.07, "mean_phonon_energy_meV": null, "huang_rhys_factor": null, "classical_barrier_to_nonradiative_capture_eV": null, "emission_peak_if_radiative_eV": 0.81, "emission_width_at_300_K_eV": 0.14}}, "bader_charges": {"method": "Bader's partition of r²SCAN+rVV10's density in our DFT code, on VASP's structures and spins, in units of e. They are usually much smaller than formal charges.", "by_the_cell's_charge": {"+1": {"guest": 0.87, "atom_that_it_replaces": 1.18, "nearest_neighbours": [{"element": "Se", "count": 6, "mean_charge": -0.59, "in_the_perfect_crystal": -0.59}]}, "0": {"guest": 0.87, "atom_that_it_replaces": 1.18, "nearest_neighbours": [{"element": "Se", "count": 6, "mean_charge": -0.62, "in_the_perfect_crystal": -0.59}]}, "−1": {"guest": 0.87, "atom_that_it_replaces": 1.18, "nearest_neighbours": [{"element": "Se", "count": 6, "mean_charge": -0.68, "in_the_perfect_crystal": -0.59}]}, "−2": {"guest": 0.87, "atom_that_it_replaces": 1.18, "nearest_neighbours": [{"element": "Se", "count": 6, "mean_charge": -0.71, "in_the_perfect_crystal": -0.59}]}, "−3": {"guest": 0.87, "atom_that_it_replaces": 1.18, "nearest_neighbours": [{"element": "Se", "count": 6, "mean_charge": -0.74, "in_the_perfect_crystal": -0.59}]}}}, "second_code": {"method": "Our DFT code repeated the stable states in r²SCAN+rVV10 as single points on VASP's structures and spins, with its own PAW files and its own energies of the elements. It then searched each for a lower electronic state, with the spin free and the atoms held. The structures, the band edges, any change in a larger supercell and any hydrogen-like estimate are taken from the first calculation, so those aren't checked.", "levels_above_valence_band": {"(+1/0)": {"VASP_eV": 0.04, "dft_eV": 0.05, "difference_as_percent_of_the_gap": 0.2}, "(0/−1)": {"VASP_eV": 0.5, "dft_eV": 0.5, "difference_as_percent_of_the_gap": 0.1}, "(−1/−2)": {"VASP_eV": 0.88, "dft_eV": 0.88, "difference_as_percent_of_the_gap": -0.1}}, "formation_energy_from_the_elements_in_mid_gap": {"VASP_eV": 2.73, "dft_eV": 2.76, "difference_as_percent": 1.2}, "search_by_charge": {"+1": "It found no state more than 0.05 eV lower.", "0": "It found no state more than 0.05 eV lower.", "−1": "It found no state more than 0.05 eV lower.", "−2": "It found no state more than 0.05 eV lower.", "−3": "It found no state more than 0.05 eV lower."}}, "g0w0": {"method": "Our DFT code ran G₀W₀ from r²SCAN, without spin–orbit coupling, on the host's own cell, with a k-mesh of 5×5×2, and on the defect's closed shells, with the supercell's 54 sites and one k-point. A closed shell's quasiparticle gives the level with the atoms held, and our own code corrects that for the cell's size, taking its charge as a point. It also adds the change that treating the layers as dielectric slabs makes to r²SCAN+rVV10's level in that cell. VASP's energy of the relaxation that follows is added where an electron leaves, and subtracted where one arrives. A level that takes several electrons at once is the mean of its steps. These levels weren't converged in the cell's size or checked against measurements, and a d or f level can depend strongly on the functional from which G₀W₀ starts.", "host's_gap_eV": 1.48, "levels": {"(+1/0)": {"r²SCAN+rVV10's_level_as_percent_of_HSE06's_gap": 3, "G₀W₀'s_level_above_its_valence_band_eV": -0.01, "as_percent_of_its_gap": 0, "steps": [{"from_charge": 1, "to_charge": 0, "G₀W₀'s_level_with_the_atoms_held_eV": 0.1, "r²SCAN+rVV10's_relaxation_energy_eV": 0.04, "change_in_a_larger_supercell_eV": -0.07}]}, "(0/−1)": {"r²SCAN+rVV10's_level_as_percent_of_HSE06's_gap": 33, "doubt": "Our DFT code warned of this quasiparticle, or it mixes several of r²SCAN's orbitals.", "G₀W₀'s_level_above_its_valence_band_eV": 0.51, "as_percent_of_its_gap": 34, "steps": [{"from_charge": -1, "to_charge": 0, "G₀W₀'s_level_with_the_atoms_held_eV": 0.43, "r²SCAN+rVV10's_relaxation_energy_eV": 0.05, "change_in_a_larger_supercell_eV": 0.03}]}, "(−1/−2)": {"r²SCAN+rVV10's_level_as_percent_of_HSE06's_gap": 59, "G₀W₀'s_level_above_its_valence_band_eV": 0.88, "as_percent_of_its_gap": 59, "steps": [{"from_charge": -1, "to_charge": -2, "G₀W₀'s_level_with_the_atoms_held_eV": 1.04, "r²SCAN+rVV10's_relaxation_energy_eV": 0.07, "change_in_a_larger_supercell_eV": -0.09}]}}}}, "HSE06": {"method": {"name": "HSE06 supercell at one k-point, with the atoms relaxed from where r²SCAN+rVV10 left them after a search in PBEsol, and corrected for its size, with r²SCAN+rVV10's changes of energy in a larger supercell of 114 atoms at four k-points", "program": "Our DFT code, after the semilocal runs in VASP 6.6.1, with our own scripts for the search, the relaxations and the size correction", "known_error": "As it's run here, against 18 measured levels of s and p elements on a site (13 in Si or Ge), this method was 0.08 eV off on average, or 9% of the gap (36% at worst), and mostly too high, where guessing mid-gap is 32% off. That passed our mark. The tests of the method as it's run here weren't blind: the calculation, and our rules for which values count, were refined after results on those cases had been seen, though nothing was fitted to them."}, "values": {"host_band_gap_eV": 1.51, "stable_charges": [0, -1, -2], "further_charges_may_be_stable": true, "transition_levels": [{"charges": "0/-1", "above_valence_band_eV": 0.45, "below_conduction_band_eV": 1.06}, {"charges": "-1/-2", "above_valence_band_eV": 0.79, "below_conduction_band_eV": 0.72}], "capture_of_a_carrier": {"check_of_the_relaxation_energy": {"method": "r²SCAN+rVV10 in VASP, on its own structures, corrected for each cell's size", "in_the_first_supercell_at_one_k_point_eV": 0.07, "in_114_atoms_with_four_k_points_eV": 0.06}, "charge_before": -2, "captures": "hole", "zero_phonon_line_eV": 0.79, "relaxation_energy_eV": 0.1, "mean_phonon_energy_meV": 18, "huang_rhys_factor": 5.7, "classical_barrier_to_nonradiative_capture_eV": 1.19, "emission_peak_if_radiative_eV": 0.69, "emission_width_at_300_K_eV": 0.17}}}, "DD-RSH-CAM": {"method": {"name": "DD-RSH-CAM supercell at one k-point, with the atoms relaxed from where r²SCAN+rVV10 left them after a search in PBEsol, and corrected for its size, with r²SCAN+rVV10's changes of energy in a larger supercell of 114 atoms at four k-points", "program": "Our DFT code, after the semilocal runs in VASP 6.6.1, with our own scripts for the search, the relaxations and the size correction", "known_error": "As it's run here, against 16 measured levels of s and p elements on a site (13 in Si or Ge), this method was 0.10 eV off on average, or 10% of the gap (42% at worst), and mostly too high, where guessing mid-gap is 31% off. That passed our mark. It gave no value for 2 more. The tests of the method as it's run here weren't blind: the calculation, and our rules for which values count, were refined after results on those cases had been seen, though nothing was fitted to them."}, "values": {"host_band_gap_eV": 1.51, "stable_charges": [1, 0, -1, -2], "further_charges_may_be_stable": true, "transition_levels": [{"charges": "+1/0", "above_valence_band_eV": 0.01, "below_conduction_band_eV": 1.5}, {"charges": "0/-1", "above_valence_band_eV": 0.48, "below_conduction_band_eV": 1.03}, {"charges": "-1/-2", "above_valence_band_eV": 0.83, "below_conduction_band_eV": 0.68}], "capture_of_a_carrier": {"check_of_the_relaxation_energy": {"method": "r²SCAN+rVV10 in VASP, on its own structures, corrected for each cell's size", "in_the_first_supercell_at_one_k_point_eV": 0.07, "in_114_atoms_with_four_k_points_eV": 0.06}, "charge_before": -2, "captures": "hole", "zero_phonon_line_eV": 0.83, "relaxation_energy_eV": 0.09, "mean_phonon_energy_meV": 18, "huang_rhys_factor": 5.2, "classical_barrier_to_nonradiative_capture_eV": 1.48, "emission_peak_if_radiative_eV": 0.74, "emission_width_at_300_K_eV": 0.17}}}}, "agreement": "The functionals r²SCAN+rVV10, HSE06 and DD-RSH-CAM agree that this defect can turn negative (an acceptor level), but not on whether it can also turn positive (a donor level): in r²SCAN+rVV10 and DD-RSH-CAM it is stable at a charge of +1, 0, −1 and −2; in HSE06 at 0, −1 and −2. A level counts here however deep it is, and needn't dope the crystal. Further charges may be stable in each. Of the levels that can be compared, (−1/−2) differs most: r²SCAN+rVV10, HSE06 and DD-RSH-CAM put it 59%, 52% and 55% of the way up their gaps, and differ by 7% of the gap. These results aren't independent: the hybrids start from r²SCAN+rVV10's structures and spins, or from each other's, and try no other charge, and r²SCAN+rVV10 takes HSE06's band edges.", "formation_energy_from_the_elements_in_mid_gap": {"about": "The guest comes from its element at 0 K, and any atom that it replaces returns to its own, so no compound limits their chemical potentials. The Fermi level is in the middle of HSE06's gap, and each method has its own lowest charge there. The elements have r²SCAN's structures and magnetic orders in each method, but for weak moments and moves worth under 0.05 eV, and any change that r²SCAN found in a larger supercell is added in each. Unless it's noted otherwise, the r²SCAN and rev-vdW-DF2 values are VASP's, shifted by our DFT code's difference from it on single points in r²SCAN. The HSE06 value comes from the same code and supercells as its levels, with no dispersion forces. The rev-vdW-DF2 value comes from single points in VASP on r²SCAN's structures and spins, at each charge within 0.5 eV of the lowest in r²SCAN. HSE06's and rev-vdW-DF2's formation energies haven't been checked against measurements. HSE06's value rests on elemental W, and a hybrid is poorly suited to a metal with partly filled d bands.", "r²SCAN+rVV10": {"program": "VASP, shifted towards our DFT code", "charge": -1, "energy_eV": 2.76}, "HSE06": {"program": "our DFT code", "charge": -1, "energy_eV": 3.14, "by_charge_with_fermi_level_at_valence_band_top_eV": {"0": 3.44, "−1": 3.9, "−2": 4.69}}, "rev-vdW-DF2": {"program": "VASP, shifted towards our DFT code", "charge": -1, "energy_eV": 2.65}, "agreement": {"on_the_sign": "they agree", "spread_eV": 0.49, "spread_as_percent_of_the_mean_size": 17}}, "explaining_quantities": {"about": "These are for the first supercell, and the charges that came out stable, except those whose energy is only an estimate. Each functional relaxes from the last one's structure, and stops once it's predicted to gain under 8 meV more (16 in r²SCAN, after its first step), so distances may be a few hundredths of an Å off its own minimum, or still the last one's. One k-point can split bonds that should be equal, by as much as 6% for a soft centre in a narrow gap, and so a splitting of that size doesn't show a real distortion. A guest's move off its site may be false too. Orbitals are Kohn–Sham ones at the supercell's one k-point, which misses the band edges, and count from that functional's own valence-band top with no correction for the cell's charge, so they aren't transition levels. The nearest atoms needn't all be bonded.", "host_band_edges_on_r²SCAN+rVV10's_structure_with_the_mean_potentials_aligned": {"r²SCAN+rVV10": {"valence_band_top_eV": 0.0, "conduction_band_bottom_eV": 1.12}, "HSE06": {"valence_band_top_eV": -0.2, "conduction_band_bottom_eV": 1.3}}, "host_static_permittivity_in_r²SCAN_principal_values": [6.3, 14.6, 14.6], "r²SCAN+rVV10": {"moments_and_shares": "within VASP's atomic spheres", "nearest_atoms_of_the_replaced_atom_Å": {"Se": [2.52, 2.52, 2.53, 2.53, 2.53, 2.53]}, "by_charge": {"+1": {"nearest_atoms_Å": {"Se": [2.54, 2.54, 2.58, 2.58, 2.59, 2.6]}, "guest_off_its_site_Å": 0.14, "largest_move_of_a_host_atom_Å": 0.12, "the_cell's_moment_μB": 0, "highest_filled_orbital": {"eV": -0.33, "percent_on_the_guest": 0}, "lowest_empty_orbital": {"eV": -0.06, "percent_on_the_guest": 0}}, "0": {"nearest_atoms_Å": {"Se": [2.56, 2.57, 2.58, 2.58, 2.58, 2.58]}, "guest_off_its_site_Å": 0.16, "largest_move_of_a_host_atom_Å": 0.14, "the_cell's_moment_μB": 1, "moment_on_the_guest_μB": 0.0, "highest_filled_orbital": {"eV": -0.07, "percent_on_the_guest": 0}, "lowest_empty_orbital": {"eV": 0.12, "percent_on_the_guest": 0}}, "-1": {"no_atom_moved_in_this_functional": true, "nearest_atoms_Å": {"Se": [2.57, 2.58, 2.58, 2.58, 2.59, 2.59]}, "guest_off_its_site_Å": 0.12, "largest_move_of_a_host_atom_Å": 0.13, "the_cell's_moment_μB": 0, "highest_filled_orbital": {"eV": 0.22, "percent_on_the_guest": 0}, "lowest_empty_orbital": {"eV": 0.61, "percent_on_the_guest": 0}}, "-2": {"no_atom_moved_in_this_functional": true, "nearest_atoms_Å": {"Se": [2.56, 2.57, 2.57, 2.58, 2.58, 2.58]}, "guest_off_its_site_Å": 0.07, "largest_move_of_a_host_atom_Å": 0.11, "the_cell's_moment_μB": 1, "moment_on_the_guest_μB": 0.0, "highest_filled_orbital": {"eV": 0.64, "percent_on_the_guest": 0}, "lowest_empty_orbital": {"eV": 0.92, "percent_on_the_guest": 0}}, "-3": {"is_settled": false, "no_atom_moved_in_this_functional": true, "nearest_atoms_Å": {"Se": [2.55, 2.56, 2.56, 2.56, 2.57, 2.57]}, "guest_off_its_site_Å": 0.07, "largest_move_of_a_host_atom_Å": 0.12, "the_cell's_moment_μB": 2, "moment_on_the_guest_μB": 0.0, "highest_filled_orbital": {"eV": 0.97, "percent_on_the_guest": 0}, "lowest_empty_orbital": {"eV": 1.28, "percent_on_the_guest": 0}}}}, "HSE06": {"moments_and_shares": "Hirshfeld's and Voronoi's, in our DFT code", "nearest_atoms_of_the_replaced_atom_Å": {"Se": [2.52, 2.52, 2.52, 2.52, 2.52, 2.52]}, "by_charge": {"0": {"nearest_atoms_Å": {"Se": [2.55, 2.56, 2.58, 2.59, 2.59, 2.59]}, "guest_off_its_site_Å": 0.1, "largest_move_of_a_host_atom_Å": 0.13, "the_cell's_moment_μB": 1, "moment_on_the_guest_μB": 0.01, "highest_filled_orbital": {"eV": -0.14, "percent_on_the_guest": 2}, "lowest_empty_orbital": {"eV": 0.48, "percent_on_the_guest": 2}}, "-1": {"nearest_atoms_Å": {"Se": [2.56, 2.57, 2.57, 2.58, 2.58, 2.59]}, "guest_off_its_site_Å": 0.12, "largest_move_of_a_host_atom_Å": 0.14, "the_cell's_moment_μB": 0, "highest_filled_orbital": {"eV": 0.21, "percent_on_the_guest": 2}, "lowest_empty_orbital": {"eV": 0.98, "percent_on_the_guest": 2}}, "-2": {"nearest_atoms_Å": {"Se": [2.55, 2.56, 2.56, 2.57, 2.57, 2.58]}, "guest_off_its_site_Å": 0.07, "largest_move_of_a_host_atom_Å": 0.11, "the_cell's_moment_μB": 1, "moment_on_the_guest_μB": 0.01, "highest_filled_orbital": {"eV": 0.64, "percent_on_the_guest": 2}, "lowest_empty_orbital": {"eV": 1.42, "percent_on_the_guest": 2}}, "-3": {"is_settled": false, "no_atom_moved_in_this_functional": true, "nearest_atoms_Å": {"Se": [2.55, 2.55, 2.55, 2.56, 2.56, 2.56]}, "guest_off_its_site_Å": 0.07, "largest_move_of_a_host_atom_Å": 0.12, "the_cell's_moment_μB": 2, "moment_on_the_guest_μB": 0.02, "highest_filled_orbital": {"eV": 1.05, "percent_on_the_guest": 2}, "lowest_empty_orbital": {"eV": 1.73, "percent_on_the_guest": 1}}}}, "DD-RSH-CAM": {"moments_and_shares": "Hirshfeld's and Voronoi's, in our DFT code", "nearest_atoms_of_the_replaced_atom_Å": {"Se": [2.52, 2.52, 2.52, 2.52, 2.52, 2.52]}, "by_charge": {"+1": {"nearest_atoms_Å": {"Se": [2.53, 2.54, 2.58, 2.58, 2.59, 2.6]}, "guest_off_its_site_Å": 0.13, "largest_move_of_a_host_atom_Å": 0.12, "the_cell's_moment_μB": 0, "highest_filled_orbital": {"eV": -0.35, "percent_on_the_guest": 1}, "lowest_empty_orbital": {"eV": 0.24, "percent_on_the_guest": 2}}, "0": {"nearest_atoms_Å": {"Se": [2.55, 2.56, 2.58, 2.58, 2.58, 2.58]}, "guest_off_its_site_Å": 0.15, "largest_move_of_a_host_atom_Å": 0.14, "the_cell's_moment_μB": 1, "moment_on_the_guest_μB": 0.01, "highest_filled_orbital": {"eV": -0.08, "percent_on_the_guest": 3}, "lowest_empty_orbital": {"eV": 0.49, "percent_on_the_guest": 3}}, "-1": {"no_atom_moved_in_this_functional": true, "nearest_atoms_Å": {"Se": [2.56, 2.57, 2.57, 2.58, 2.58, 2.59]}, "guest_off_its_site_Å": 0.12, "largest_move_of_a_host_atom_Å": 0.13, "the_cell's_moment_μB": 0, "highest_filled_orbital": {"eV": 0.23, "percent_on_the_guest": 2}, "lowest_empty_orbital": {"eV": 0.99, "percent_on_the_guest": 2}}, "-2": {"nearest_atoms_Å": {"Se": [2.56, 2.56, 2.56, 2.57, 2.58, 2.58]}, "guest_off_its_site_Å": 0.07, "largest_move_of_a_host_atom_Å": 0.11, "the_cell's_moment_μB": 1, "moment_on_the_guest_μB": 0.01, "highest_filled_orbital": {"eV": 0.63, "percent_on_the_guest": 2}, "lowest_empty_orbital": {"eV": 1.4, "percent_on_the_guest": 2}}, "-3": {"is_settled": false, "no_atom_moved_in_this_functional": true, "nearest_atoms_Å": {"Se": [2.55, 2.55, 2.55, 2.56, 2.56, 2.56]}, "guest_off_its_site_Å": 0.07, "largest_move_of_a_host_atom_Å": 0.12, "the_cell's_moment_μB": 2, "moment_on_the_guest_μB": 0.02, "highest_filled_orbital": {"eV": 1.0, "percent_on_the_guest": 2}, "lowest_empty_orbital": {"eV": 1.71, "percent_on_the_guest": 2}}}}}, "structure": {"host": {"relaxed_in": "r²SCAN+rVV10", "relaxed_by": "our DFT code", "cell": {"a": 3.3, "c": 13.151}, "sites": [["W", "2c", "1/3", "2/3", 0.25], ["Se", "4f", "1/3", "2/3", 0.6234]], "starting_structure": "a measured one from the Crystallography Open Database"}, "defect_in_r²SCAN+rVV10": {"supercell_vectors_Å": [[9.9, 0.0, 0.0], [4.95, 8.574, 0.0], [0.0, 0.0, 13.151]], "the_16_nearest_atoms_from_the_guest_by_charge_Å": {"+1": [["Se", -0.17, 1.92, -1.66], ["Se", 1.57, -1.13, 1.66], ["Se", -0.11, 1.95, 1.69], ["Se", 1.63, -1.09, -1.68], ["Se", -1.71, -1.06, -1.63], ["Se", -1.76, -0.99, 1.64], ["W", 1.48, 2.84, 0.03], ["W", 3.21, -0.16, -0.03], ["W", -1.78, 2.89, -0.01], ["W", 1.62, -3.02, 0.02], ["W", -3.43, -0.11, 0.07], ["W", -1.79, -2.95, -0.05], ["Se", 3.14, 1.79, 1.63], ["Se", 3.13, 1.8, -1.63], ["Se", -3.39, 1.8, -1.62], ["Se", -3.4, 1.84, 1.67]], "0": [["Se", -0.18, 1.94, -1.66], ["Se", 1.59, -1.15, 1.66], ["Se", -1.74, -1.0, 1.61], ["Se", -1.72, -1.04, -1.61], ["Se", -0.15, 1.95, 1.68], ["Se", 1.62, -1.13, -1.66], ["W", 1.45, 2.86, 0.02], ["W", 3.21, -0.2, -0.01], ["W", -1.83, 2.9, 0.0], ["W", -3.45, -0.1, 0.03], ["W", 1.6, -3.07, 0.01], ["W", -1.79, -2.97, -0.02], ["Se", 3.1, 1.78, -1.61], ["Se", 3.1, 1.77, 1.62], ["Se", -3.42, 1.8, -1.63], ["Se", -3.42, 1.83, 1.67]], "-1": [["Se", -1.71, -1.0, 1.63], ["Se", 1.64, -1.1, -1.66], ["Se", -0.13, 1.97, -1.66], ["Se", -1.73, -1.0, -1.64], ["Se", 1.64, -1.1, 1.67], ["Se", -0.13, 1.97, 1.68], ["W", 1.47, 2.89, 0.01], ["W", 3.24, -0.17, 0.01], ["W", -3.42, -0.07, 0.0], ["W", -1.76, -2.94, 0.0], ["W", -1.81, 2.91, 0.01], ["W", 1.61, -3.04, 0.0], ["Se", 3.12, 1.8, -1.6], ["Se", 3.12, 1.8, 1.62], ["Se", -3.4, 1.84, -1.64], ["Se", -3.4, 1.84, 1.66]], "-2": [["Se", -0.07, 1.96, 1.65], ["Se", -0.07, 1.96, -1.66], ["Se", 1.67, -1.04, 1.65], ["Se", -1.73, -0.99, 1.63], ["Se", -1.73, -0.99, -1.65], ["Se", 1.67, -1.04, -1.67], ["W", 3.29, -0.08, -0.01], ["W", 1.55, 2.91, -0.01], ["W", -1.73, 2.91, -0.01], ["W", 1.68, -2.95, -0.01], ["W", -3.4, -0.03, -0.01], ["W", -1.77, -2.91, -0.01], ["Se", 3.2, 1.86, 1.62], ["Se", 3.21, 1.86, -1.64], ["Se", -0.05, -3.8, 1.63], ["Se", -0.05, -3.8, -1.65]], "-3, not settled": [["Se", -0.06, 1.94, 1.66], ["Se", 1.66, -1.03, 1.65], ["Se", -0.05, 1.94, -1.67], ["Se", 1.65, -1.03, -1.66], ["Se", -1.71, -1.0, 1.63], ["Se", -1.71, -1.0, -1.64], ["W", 1.56, 2.93, -0.01], ["W", 3.33, -0.13, 0.0], ["W", -1.71, 2.89, -0.01], ["W", 1.66, -2.95, -0.01], ["W", -3.42, -0.07, -0.01], ["W", -1.75, -2.95, 0.0], ["Se", 3.2, 1.84, 1.61], ["Se", 3.2, 1.83, -1.62], ["Se", -3.33, 1.86, 1.63], ["Se", -3.34, 1.86, -1.65]]}}}, "notes": {"on all the methods": ["Charges from +1 to −5 were calculated, in a supercell of 54 atoms whose images lie 9.9 Å apart. There, at one mean-value k-point, away from Γ, VASP relaxed 79 defect structures with PBEsol, and then, with r²SCAN+rVV10, the best at each charge that the defect held. A relaxation stops, often at its first step in the second functional, once it is predicted to gain under 4 meV more in the first or 8 meV in the second (16 after its first step), and that gain is counted. One that runs out of steps may have up to 50 meV left. The size correction (after Kumagai and Oba) uses a static permittivity of 6.4 to 14.6 by axis. That correction takes the crystal as uniform, and served for the search's comparisons of sites, structures and spins in PBEsol and r²SCAN+rVV10, and for relaxation energies. For the formation energies and levels it was then replaced, in each functional and supercell, by a like correction for a Gaussian charge in a stack of dielectric slabs, one for each layer, with 0.7 Å of vacuum between them and the same overall permittivities. That includes a dipole across the nearest gap between layers, whose size was matched to the far atoms' potentials. None of the tests against measurements used the slabs. Of the structures in PBEsol, 48 began from random distortions, at charges of +1, 0, −1, −2, −3 and −4. Where PBEsol left other forms near the best there, the lowest few were relaxed in r²SCAN+rVV10 too. That stage found no clearly lower state that is counted.", "Only the nearest neighbours are listed, so longer bonds may be left out.", "Every value leaves out spin–orbit coupling, which in r²SCAN+rVV10 narrows the host's gap by 0.08 eV (7%).", "The host was relaxed with its symmetry kept. On a coarser k-mesh that both codes took, VASP's gap with the supercell's PAW files differs from our DFT code's in HSE06 by +0.019 eV (+1.3%), and in DD-RSH-CAM by +0.040 eV (+2.7%).", "DD-RSH-CAM's share of exact exchange comes from the electronic permittivity in r²SCAN, and wasn't made self-consistent. Fitted to the screening in the random-phase approximation on r²SCAN's bands, its inverse range is 1.36 Å⁻¹.", "The search can still miss a lower structure. In 91 settled defects of a random sample, twelve further random starting structures at each charge that they held lowered the least energy at some Fermi level by over 0.1 eV in 11, in r²SCAN's first supercell. The median of those falls was 0.4 eV (17% of the gap), and the largest 1.9 eV. Counting unstable charges too, 27 of 424 states fell by over 0.1 eV. This record's values include no such further random structures.", "To scale any error here, 0.1 eV is 6.7% of this crystal's gap in HSE06. The tests and other runs of ours that the methods' notes cite mostly used earlier builds of the programs."], "on r²SCAN+rVV10": ["Aligned by the mean electrostatic potential, HSE06's valence-band top lies 0.20 eV below r²SCAN+rVV10's, and its conduction-band bottom 0.18 eV above r²SCAN+rVV10's, whose gap is 1.12 eV with the supercell's settings. Unless it is said below, a deep level stays put while those edges move, so its depth changes by that edge's shift.", "With r²SCAN+rVV10, VASP also relaxed the states that are stable or nearly so in a larger supercell, of 114 atoms whose images lie 14.4 Å apart, and corrected them likewise. That changed their energies by −0.02 eV at +1, −0.09 eV at 0, −0.06 eV at −1, −0.15 eV at −2, −0.13 eV at −3 and −0.29 eV at −4. In that cell they and the perfect crystal were last relaxed with four k-points in place of one, which by itself changed their energies by up to 0.04 eV. The results include those changes, while the structures and the relaxation that follows a capture are the first cell's. Any other charge takes the change of the nearest one that was repeated. Counting from the valence-band top, the first cell alone gave (+1/0) at 0.11 eV; (0/−1) at 0.47 eV; (−1/−2) at 0.97 eV; (−2/−3) at 1.42 eV. Not all of that is settled.", "At a charge of −3, with two unpaired electrons and 71% of the atoms' spin on four W, it has 6 Se at 2.56 Å, where W had 6 Se at 2.53 Å. At a charge of −2, with one unpaired electron and 75% of the atoms' spin on four W, it has 6 Se at 2.57 Å, where W had 6 Se at 2.53 Å. At a charge of −1, it has 6 Se at 2.57 to 2.59 Å, where W had 6 Se at 2.53 Å. At a charge of 0, with one unpaired electron and 75% of the atoms' spin on three W and four Se, it has 6 Se at 2.57 Å, where W had 6 Se at 2.53 Å. At a charge of +1, it has 6 Se at 2.54 to 2.60 Å, where W had 6 Se at 2.53 Å.", "At a charge of −2 the defect can capture a hole from the valence-band top, which frees 0.88 eV. The atoms then move, by 2.2 amu^½ Å in mass-weighted distance, and give 0.07 eV to phonons, so the emission peaks at 0.81 eV. They relax too little within the cell for the phonons' energy to be told from noise, but by a classical estimate the band is 0.14 eV wide at half its height at 300 K. As it came, that energy is 16 meV, for a Huang–Rhys factor of 4.3, which is only for information. The two states' parabolas cross 2.4 eV up, which is the classical barrier to capture without light. Any error in HSE06's gap passes into these energies. With so little relaxation the barrier can't be told from noise either. In our tests of an earlier version of this method in GaN, emission peaks were 0.15 to 0.9 eV too low, or 4 to 26% of its gap.", "Each layer's mean position in its plane was held, since in a supercell one defect can make whole layers slide, as it couldn't in a large crystal. The spin isn't settled, since in the first supercell, with two unpaired electrons the charge of +1 lies only about 0.05 eV higher than with none; and with three unpaired electrons the charge of 0 lies only about 0.07 eV higher than with one; and with two unpaired electrons the charge of −1 lies only about 0.03 eV higher than with none; and with three unpaired electrons the charge of −2 lies only about 0.02 eV higher than with one; and with no unpaired electrons the charge of −3 lies only about 0.03 eV higher than with two. No sure result came of the search for a distortion that traps a hole at a charge of −1, so a lower state at a charge of 0 may have been missed.", "These further numbers aren't settled. At a charge of 0 the search for a trapped hole found one that is bound by 0.44 eV, but only 14% of it lies on its leading atom. The distortion that traps the hole costs 0.06 eV, so that its light would peak at 1.00 eV.", "At a charge of −3 the last electron lies on the host, is repelled by the defect, and is bound by less than the conduction-band bottom moves from r²SCAN to HSE06, so that charge isn't counted. Whether a charge more negative than −2 is stable isn't known, since that turns on an energy that this method can't give.", "These numbers aren't settled, and are only for information. With the Fermi level at the valence-band top, the formation energy came out at 6.13 eV at a charge of −3, 7.89 eV at −4 and 10.51 eV at −5. Counted from the valence-band top, the runs put the level (−2/−3) at 1.44 eV.", "The level (+1/0) lies inside r²SCAN's own valence band, and would leave the gap if it moved with that edge to HSE06's. The level (+1/0) lies so near the valence-band top that the charge +1 may not be stable.", "The chemical potentials rest on energies at 0 K in r²SCAN+rVV10, by our DFT code, of the elements, the host and any competing phases, each relaxed within its symmetry and searched for lower magnetic states in small cells. Those phases were picked from lists of known and predicted crystals by earlier calculations and learned potentials' estimates, so one may have been missed. Unmeasured cells that seem to be only the host with a little of the guest weren't counted.", "This Li has no valence electron left to give once the defect's charge is −3, so at −1 and +1 the further holes are on the host's atoms."], "on HSE06": ["Our DFT code then relaxed the perfect cell and twelve of the defect's structures in HSE06, on the same lattice but without dispersion forces. The perfect cell's atoms moved by up to 0.01 Å, which gained 0.03 eV, and the defect's structures were given the same moves beforehand. The valence-band top and the gap of 1.51 eV are HSE06's by our DFT code for the crystal's own cell, whose atoms were relaxed likewise, but on a k-mesh and with its symmetry kept. That widened the gap by 0.01 eV.", "A charge of −3 isn't counted, since in r²SCAN the last carrier at −3 lies on the host, and is repelled by the defect.", "At each structure's end our DFT code searched for a lower electronic state, with the net spin free. The atoms were held in that search, so it can miss a state that is lower only once they have moved. At a charge of −5 the state that counts is that search's, with opposed moments and no net spin, and lies 0.09 eV below the state with no net spin from which the search began, which is part of its gain on relaxing.", "With r²SCAN+rVV10, VASP also relaxed the states that are stable or nearly so in a larger supercell, of 114 atoms whose images lie 14.4 Å apart, and corrected them likewise. That changed their energies by −0.02 eV at +1, −0.09 eV at 0, −0.06 eV at −1, −0.15 eV at −2, −0.13 eV at −3 and −0.29 eV at −4. In that cell they and the perfect crystal were last relaxed with four k-points in place of one, which by itself changed their energies by up to 0.04 eV. HSE06 wasn't run in that cell, and its energies at those charges are given the same changes. Any other charge takes the change of the nearest one that was repeated.", "As the Fermi level rises through the gap, the defect's charge seems to go from 0 to −1, then −2, then −3. (0/−1) lies 0.45 eV above the valence-band top and 1.06 eV below the conduction-band bottom. (−1/−2) lies 0.79 eV above the valence-band top and 0.72 eV below the conduction-band bottom. (−2/−3) isn't settled, and came out 1.42 eV above the valence-band top and 0.09 eV below the conduction-band bottom. No positive state was found to be stable in the gap (though the crossing (+1/0) lies only 0.04 eV inside the valence band).", "Counting from the valence-band top, the study from r²SCAN+rVV10's energies, in HSE06's gap of 1.50 eV on r²SCAN's structure, has (+1/0) at 0.04 eV; (0/−1) at 0.50 eV; (−1/−2) at 0.88 eV; (−2/−3) at 1.44 eV. Not all of that study's levels are settled.", "At a charge of −3, with two unpaired electrons and 63% of the atoms' spin on four W, it has 6 Se at 2.56 Å, where W had 6 Se at 2.52 Å. At a charge of −2, with one unpaired electron and 85% of the atoms' spin on six W, it has 6 Se at 2.57 Å, where W had 6 Se at 2.52 Å. At a charge of −1, it has 6 Se at 2.57 Å, where W had 6 Se at 2.52 Å. At a charge of 0, with one unpaired electron and 57% of the atoms' spin on three W, it has 6 Se at 2.55 to 2.59 Å, where W had 6 Se at 2.52 Å.", "The defect's own relaxation in HSE06 gained 0.01 eV at +1, 0.04 eV at 0, 0.01 eV at −1, 0.01 eV at −2, 0.00 eV at −3, 0.02 eV at −4 and 0.10 eV at −5.", "At a charge of −2 the defect can capture a hole from the valence-band top, which frees 0.79 eV. The atoms then move, by 2.4 amu^½ Å in mass-weighted distance, and give 0.10 eV to phonons, so the emission peaks at 0.69 eV. By the forces that set off that motion, the phonons' mean energy is 18 meV, and so the Huang–Rhys factor is 5.7. That makes the band 0.10 eV wide at half its height in the cold, and 0.17 eV at 300 K. The two states' parabolas cross 1.2 eV up, which is the classical barrier to capture without light. Any error in HSE06's gap passes into these energies. Stiff modes rule the phonons' mean energy, so the Huang–Rhys factor is a lower bound. This hybrid's light, as it's calculated here, wasn't checked against measurement.", "Each layer's mean position in its plane was held, since in a supercell one defect can make whole layers slide, as it couldn't in a large crystal. That near the conduction-band bottom, and at so high a charge, (−2/−3) may not lie in the gap at all, given the error of the correction for the cell's size. No sure result came of the search for a distortion that traps a hole at a charge of −1, so a lower state at a charge of 0 may have been missed.", "This Li has no valence electron left to give once the defect's charge is −3, so at −1 the further holes are on the host's atoms."], "on DD-RSH-CAM": ["Our DFT code then relaxed the perfect cell and twelve of the defect's structures in DD-RSH-CAM, on the same lattice but without dispersion forces. The perfect cell's atoms moved by up to 0.01 Å, which gained 0.02 eV, and the defect's structures were given the same moves beforehand. The valence-band top and the gap of 1.51 eV are DD-RSH-CAM's by our DFT code for the crystal's own cell, whose atoms were relaxed likewise, but on a k-mesh and with its symmetry kept. That widened the gap by 0.01 eV. DD-RSH-CAM's share of exact exchange falls from 100% at short range to 8% at long range, which is the inverse of the crystal's electronic permittivity, and is half way between at 0.4 Å. Where a band edge is made of d levels whose shell isn't full, DD-RSH-CAM's gap can be far too wide: by 1 to 3 eV in the monoxides from MnO to NiO (Liu et al., 2020, J. Phys.: Condens. Matter 32, 015502). In our tests it is 0.7 eV too wide in TiO₂, whose shell is empty, and in LiCoO₂, whose cobalt has no moment, it is 6.5 eV where HSE06 gives 4.2.", "A charge of −3 isn't counted, since in r²SCAN the last carrier at −3 lies on the host, and is repelled by the defect.", "At each structure's end our DFT code searched for a lower electronic state, with the net spin free. The atoms were held in that search, so it can miss a state that is lower only once they have moved. For the states that count it found none more than 0.03 eV lower.", "With r²SCAN+rVV10, VASP also relaxed the states that are stable or nearly so in a larger supercell, of 114 atoms whose images lie 14.4 Å apart, and corrected them likewise. That changed their energies by −0.02 eV at +1, −0.09 eV at 0, −0.06 eV at −1, −0.15 eV at −2, −0.13 eV at −3 and −0.29 eV at −4. In that cell they and the perfect crystal were last relaxed with four k-points in place of one, which by itself changed their energies by up to 0.04 eV. DD-RSH-CAM wasn't run in that cell, and its energies at those charges are given the same changes. Any other charge takes the change of the nearest one that was repeated.", "As the Fermi level rises through the gap, the defect's charge seems to go from +1 to 0, then −1, then −2, then −3. (+1/0) lies 0.01 eV above the valence-band top and 1.50 eV below the conduction-band bottom. (0/−1) lies 0.48 eV above the valence-band top and 1.03 eV below the conduction-band bottom. (−1/−2) lies 0.83 eV above the valence-band top and 0.68 eV below the conduction-band bottom. (−2/−3) isn't settled, and came out 1.42 eV above the valence-band top and 0.09 eV below the conduction-band bottom.", "Counting from the valence-band top, the study from r²SCAN+rVV10's energies, in HSE06's gap of 1.5 eV, has (+1/0) at 0.04 eV; (0/−1) at 0.50 eV; (−1/−2) at 0.88 eV; (−2/−3) at 1.44 eV. That puts (+1/0) 1.46 eV, (0/−1) 1.00 eV, (−1/−2) 0.62 eV and (−2/−3) 0.06 eV below HSE06's conduction-band bottom. Not all of that study's levels are settled.", "At a charge of −3, with two unpaired electrons and 63% of the atoms' spin on four W, it has 6 Se at 2.56 Å, where W had 6 Se at 2.52 Å. At a charge of −2, with one unpaired electron and 84% of the atoms' spin on six W, it has 6 Se at 2.57 Å, where W had 6 Se at 2.52 Å. At a charge of −1, it has 6 Se at 2.58 Å, where W had 6 Se at 2.52 Å. At a charge of 0, with one unpaired electron and 77% of the atoms' spin on two W and four Se, it has 6 Se at 2.55 to 2.58 Å, where W had 6 Se at 2.52 Å. At a charge of +1, it has 6 Se at 2.53 to 2.60 Å, where W had 6 Se at 2.52 Å.", "The defect's own relaxation in DD-RSH-CAM gained 0.01 eV at +1, 0.01 eV at 0, 0.00 eV at −1, 0.01 eV at −2, 0.00 eV at −3, 0.01 eV at −4 and 0.00 eV at −5.", "At a charge of −2 the defect can capture a hole from the valence-band top, which frees 0.83 eV. The atoms then move, by 2.3 amu^½ Å in mass-weighted distance, and give 0.09 eV to phonons, so the emission peaks at 0.74 eV. By the forces that set off that motion, the phonons' mean energy is 18 meV, and so the Huang–Rhys factor is 5.2. That makes the band 0.10 eV wide at half its height in the cold, and 0.17 eV at 300 K. The two states' parabolas cross 1.5 eV up, which is the classical barrier to capture without light. Any error in DD-RSH-CAM's gap passes into these energies. Stiff modes rule the phonons' mean energy, so the Huang–Rhys factor is a lower bound. This hybrid's light, as it's calculated here, wasn't checked against measurement.", "Each layer's mean position in its plane was held, since in a supercell one defect can make whole layers slide, as it couldn't in a large crystal. That near the conduction-band bottom, and at so high a charge, (−2/−3) may not lie in the gap at all, given the error of the correction for the cell's size. No sure result came of the search for a distortion that traps a hole at a charge of −1, so a lower state at a charge of 0 may have been missed.", "The level (+1/0) lies so near the valence-band top that the charge +1 may not be stable.", "This Li has no valence electron left to give once the defect's charge is −3, so at −1 and +1 the further holes are on the host's atoms."]}, "run_times": ["HSE06 single point, with a search for lower states, in our DFT code, 2 runs (54 atoms): 326 to 413 s each on 8 vCPUs (AMD EPYC, Intel Xeon).", "HSE06 relaxation, with a search for lower states, in our DFT code, 4 runs (54 atoms): 238 to 2,068 s each on 8 vCPUs (AMD EPYC, Intel Xeon).", "HSE06 band edges of the host in our DFT code (6 atoms): 7 s on 16 vCPUs (AMD EPYC).", "HSE06 relaxation of the host's own cell in our DFT code (6 atoms): 26 s on 8 vCPUs (Intel Xeon).", "HSE06 band edges of the host in our DFT code (6 atoms): 41 s on 8 vCPUs (Intel Xeon).", "HSE06 relaxation, with a search for lower states, in our DFT code, 9 runs (54 atoms): 21 to 59 s each on one H200.", "DD-RSH-CAM single point, with a search for lower states, in our DFT code, 2 runs (54 atoms): 494 to 527 s each on 8 vCPUs (AMD EPYC, Intel Xeon).", "DD-RSH-CAM relaxation, with a search for lower states, in our DFT code, 12 runs (54 atoms): 187 to 2,629 s each on 8 vCPUs (AMD EPYC, Intel Xeon).", "DD-RSH-CAM band edges of the host in our DFT code (6 atoms): 7 s on 16 vCPUs (AMD EPYC).", "DD-RSH-CAM relaxation of the host's own cell in our DFT code (6 atoms): 17 s on 8 vCPUs (Intel Xeon).", "DD-RSH-CAM band edges of the host in our DFT code (6 atoms): 17 s on 8 vCPUs (AMD EPYC).", "DD-RSH-CAM relaxation, with a search for lower states, in our DFT code (54 atoms): 47 s on one H200.", "HSE06 single point of a reference in our DFT code, 2 runs (1 atoms): 14 to 20 s each on 8 vCPUs (AMD EPYC, Intel Xeon).", "r²SCAN+rVV10 single point, with a search for lower states, in our DFT code, 6 runs (54 atoms): 108 to 491 s each on 8 vCPUs (AMD EPYC, Intel Xeon).", "r²SCAN+rVV10 single point of a reference in our DFT code, 2 runs (1 atoms): 3 to 7 s each on 8 vCPUs (AMD EPYC, Intel Xeon).", "G₀W₀ of the host in our DFT code (6 atoms): 12 s on 16 vCPUs (AMD EPYC).", "G₀W₀ of a doped supercell in our DFT code, 2 runs (54 atoms): 60 to 140 s each on 16 vCPUs (AMD EPYC, AMD EPYC 9755)."]}